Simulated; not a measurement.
{"formula": "V3W3Mo2", "space_group": "Immm", "property": "Bader charges", "method": {"name": "r²SCAN, with Bader's analysis of the density", "program": "our DFT code", "known_error": "In our tests on over 100 crystals, our DFT code's and VASP's mean charges of an element differed by 0.01 e in the median, and by about 0.3 e at most, in perchlorates, where our DFT code's match a calculation with all the electrons."}, "notes": ["Sites are numbered by element in the order of the structure's list, and are given only where an element's atoms differ by 0.05 e or more.", "A Bader charge is not an oxidation state: in a salt it's usually smaller, and in an alloy it also counts how the atoms share the space.", "Our own script averages the atoms' charges, and gives any maximum of the density on a bond between two like atoms of a non-metal or metalloid to those atoms.", "Electrons between the atoms, as in an electride, count as an atom's unless the density has a maximum there.", "The values leave out spin–orbit coupling."], "values": {"mean_charges_e": {"V": 0.75, "W": -0.65, "Mo": -0.15}, "charges_of_unlike_sites_e": {"W1": -0.73, "W2": -0.61}, "mean_basin_volumes_Å3": {"V": 10.3, "W": 18.5, "Mo": 15.8}}, "structure": {"cell": {"a": 3.093, "b": 4.38, "c": 17.399}, "sites": [["V", "2a", 0, 0, 0], ["V", "4j", 0.5, 0, 0.3766], ["W", "2c", 0.5, 0.5, 0], ["W", "4j", 0.5, 0, 0.1235], ["Mo", "4i", 0, 0, 0.2501]], "relaxed_in": "r²SCAN", "starting_structure": "a calculated one from the Alexandria database"}, "ground_state": {"method": "r²SCAN", "program": "our DFT code", "energy_above_hull_meV_per_atom": 16, "magnetic_order": "none"}, "run_times": {"this_property": ["Our DFT code, r²SCAN single point with Bader charges (8 atoms, 768 k-points): 49 s on 4 vCPUs (AMD EPYC)."]}}